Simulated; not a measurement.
{"formula": "Li2PuAsN", "space_group": "I4/mcm", "property": "electric field gradients and quadrupole couplings", "method": {"name": "r²SCAN", "program": "dft", "known_error": "In our tests on 74 crystals, none a known magnet or with a U, 83 quadrupole couplings lay typically 10% from the measured ones, but small ones can be far off, and in four salts with nearly degenerate d orbitals Fe's Mössbauer splittings were mostly 1.6 to 3 times too large."}, "notes": ["The gradients are for atoms at rest. Vzz is the tensor's principal value of largest size. A coupling is the size of eQVzz/h, for the isotope's tabulated quadrupole moment Q (Stone, IAEA, INDC(NDS)-0833, 2021).", "Spin–orbit coupling is left out, which can move the gradients at and beside Pu. In our tests it moved some heavy elements' by next to nothing, and Bi's in Bi₂Se₃ by over half.", "The remaining notes are on the crystal's structure and ground state.", "A partly filled 5f shell has several states in r²SCAN, and a calculation can end in one that is up to 0.1 eV per atom above the lowest, with another gap and another ranking of the magnetic orders.", "r²SCAN puts the filled 5f levels of plutonium too high and the empty ones too low, so the real gap may be much wider than r²SCAN's.", "The ground state's two gaps alone don't show whether spin–orbit coupling has inverted the bands.", "With spin–orbit coupling a gap in r²SCAN is usually too narrow, unless the bands are inverted, so it needn't be nearer the real one than the gap without.", "r²SCAN can choose the wrong magnetic order, or give one to a crystal that really has none."], "caution": "The crystal's structure or ground state is in some doubt; see the notes after the results.", "structure": {"cell": {"a": 5.968, "c": 8.782}, "sites": [["Li", "8h", 0.1752, 0.6752, 0], ["Pu", "4a", 0, 0, 0.25], ["As", "4b", 0, 0.5, 0.25], ["N", "4c", 0, 0, 0]], "relaxed_in": "r²SCAN", "starting_structure": "a calculated one from the Alexandria database"}, "values": {"sites": {"Li": {"Vzz_1e21_V_per_m2": -0.194, "asymmetry": 0.03, "isotope": "7Li", "quadrupole_coupling_size_MHz": 0.188, "highest_NQR_line_MHz": 0.094}, "Pu": {"Vzz_1e21_V_per_m2": null}, "As": {"Vzz_1e21_V_per_m2": 2.65, "asymmetry": 0.51, "Vzz_axis": "at right angles to c", "isotope": "75As", "quadrupole_coupling_size_MHz": 19.9, "highest_NQR_line_MHz": 10.4}, "N": {"Vzz_1e21_V_per_m2": 1.19, "asymmetry": 0.19, "isotope": "14N", "quadrupole_coupling_size_MHz": 0.588, "highest_NQR_line_MHz": 0.469}}}, "ground_state": {"method": "r²SCAN", "program": "dft", "energy_above_hull_meV_per_atom": 34, "magnetic_order": "antiferromagnetic"}, "notes_on_the_results": {"notes": ["In 10²¹ V/m², Vzz comes out as −37.4 (asymmetry 0.47) at Pu. That isn't given as a value, since the f shell may be partly filled, and this calculation can't be relied on for which of its orbitals are filled.", "By Löwdin's projections, As's p orbital along the axis of Vzz holds 1.28 electrons, and the two across it 1.40 each on average. These counts move charge from anions to cations, so they compare only between sites with like neighbours, and to about 0.03 electron. In our tests an imbalance of under 0.2 electron followed the gradient poorly.", "The gradients are those of the magnetic state, whose order, uneven filling of the orbitals or slight distortion can give a site a gradient or an asymmetry that the structure's symmetry forbids. Where it makes a site's atoms differ, the largest is given. Vzz runs from −0.19 to −0.18 at Li. An NQR line leaves out the hyperfine field of that order, which would split it.", "The remaining notes are on the crystal's structure and ground state.", "The ground state's moments on plutonium are the spins alone, without the orbital moments that spin–orbit coupling brings. The real moments on plutonium, and their order, may be quite different, or they may vanish.", "In its magnetic order, a distortion strains the crystal by up to 0.8% and shifts atoms by up to 0.01 Å, which is averaged out in the structure that is given."]}, "run_times": {"this_property": ["r²SCAN single point with electric field gradients (20 atoms, 144 k-points, spin-polarised): 35 s on 16 vCPUs (Intel Xeon).", "r²SCAN single point (20 atoms, 144 k-points, spin-polarised): 30 s on 16 vCPUs (AMD EPYC).", "Together these used 17 vCPU-minutes."]}}